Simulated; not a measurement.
{"formula": "Na(H2)(SH)", "space_group": "Pmc2_1", "property": "orbital make-up of the electronic states", "method": {"name": "r²SCAN+rVV10, with Löwdin's projections of the states", "program": "our DFT code", "known_error": "In our tests on 61 crystals, our DFT code and VASP agreed within 0.05 eV on a centre and 1 point on a share nine times in ten, but another choice of orbitals often changes a share by 10 to 60% of itself, and typically moves a centre by 0.1 eV, or by 0.3 for an early metal's d and 0.7 for a metal's p."}, "notes": ["Our DFT code projects the states on free atoms' orbitals, made orthogonal by Löwdin's method, and our own script averages over energy, so counts and shares are approximate.", "A shell's centre is the mean energy of the middle 80% of its filled states, over all its element's atoms, and its marks are the means around their 10% and 90% points. Its count includes its share of the bonds, so a formally empty shell has one too.", "Energies are from the valence-band top, and states are counted down to −12 eV, or −17 for S 3p. A shell may have gaps between its marks, so its centre is a mean and needn't be a level. Weight in a distant band can pull a mark far out, and the centre too.", "The shares of the highest filled and the lowest empty state are means over any states that are degenerate with them. Those within 0.3 eV can differ, since a flatter band nearby can outweigh that state.", "The remaining notes are on the crystal's structure and ground state.", "The gap in r²SCAN+rVV10 is typically 20 to 30% too narrow, by our tests."], "caution": "Some of these results are doubtful; see the notes after them.", "values": {"filled_shells": {"H 1s": {"electrons_per_atom": 0.8, "centre_eV": -5.77, "lower_mark_eV": -6.6, "upper_mark_eV": -4.1}, "S 3p": {"electrons_per_atom": 5.0, "centre_eV": -1.54, "lower_mark_eV": -4.3, "upper_mark_eV": -0.2}}, "shares_within_0.3_eV_of_the_valence_band_top_percent": {"S 3p": 98, "the rest": 1}, "shares_within_0.3_eV_of_the_conduction_band_bottom_percent": {"S 3p": 7, "H 1s": 6, "the rest": 87}, "shares_of_the_highest_filled_state_percent": {"S 3p": 99, "the rest": 1}, "shares_of_the_lowest_empty_state_percent": {"H 1s": 6, "S 3p": 4, "the rest": 90}}, "structure": {"cell": {"a": 4.022, "b": 11.619, "c": 4.015}, "sites": [["Na", "2a", 0, 0.1637, 0], ["H", "2b", 0.5, 0.0422, 0.4149], ["H", "2b", 0.5, 0.3679, 0.0762], ["H", "2b", 0.5, 0.4143, 0.9477], ["S", "2b", 0.5, 0.1543, 0.5016]], "relaxed_in": "r²SCAN+rVV10", "starting_structure": "a calculated one from the Alexandria database"}, "ground_state": {"method": "r²SCAN+rVV10", "program": "our DFT code", "energy_above_hull_meV_per_atom": 49, "magnetic_order": "none"}, "notes_on_the_results": {"notes": ["The rest of the states lies in shells that aren't named, such as most elements' outer s, or in no orbital, as between the atoms. At the conduction-band bottom it is so large that the named shells are a poor description. Most metals' empty p shells aren't projected on, so their neighbours' counts and shares take in part of that weight."]}, "run_times": {"this_property": ["Our DFT code, r²SCAN+rVV10 single point with density of states (10 atoms, 108 k-points, 980-point k-mesh for the density of states): 23 s on 16 vCPUs (Intel Xeon)."]}}